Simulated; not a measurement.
{"formula": "RbTbSe2", "space_group": "R-3m", "property": "dielectric response", "method": {"name": "r²SCAN perturbation theory for the field, and r²SCAN+rVV10 finite displacements for the vibrations, at 0 K", "program": "our DFT code", "known_error": "In our tests against measurements, in r²SCAN, electronic permittivities of main-group and closed-shell compounds were typically 4% too high (65 crystals), and static ones under 20 were 4% off (85, mostly measured at room temperature), but no tested crystal had 4f in the core without being an oxide."}, "notes": ["The indices and the reflectance, at normal incidence, hold well below the gap and above the vibrations, and the polarisability is by Clausius and Mossotti's relation. A single permittivity is a mean over directions, and the single index and the reflectance follow from the mean electronic permittivity. The principal indices are listed lowest first, and the birefringence is their spread.", "Tensors have x along a and y in the plane of a and b, and a Born tensor is that of the atom at its site's listed position, with a row for each direction of the field.", "The listed frequencies are harmonic, at Γ and transverse, with each degenerate set given once. Stability away from Γ wasn't calculated.", "The remaining notes are on the crystal's structure and ground state.", "Tb is calculated as trivalent, with its 4f electrons held in the core, so their moment and levels are left out. Its PAW file is pslibrary's, regenerated with an added f projector that was set by agreement with VASP.", "The gap in r²SCAN+rVV10 is usually too narrow, but the 4f levels that are left out, above all Pr's and Tb's, can really lie inside a wide gap, and make the real one narrower still."], "structure": {"cell": {"a": 4.207, "c": 23.691}, "sites": [["Rb", "3a", 0, 0, 0], ["Tb", "3b", 0, 0, 0.5], ["Se", "6c", 0, 0, 0.2327]], "relaxed_in": "r²SCAN+rVV10", "starting_structure": "a measured one from the Crystallography Open Database"}, "values": {"static_permittivity": 11.4, "electronic_permittivity": 5.02, "ionic_permittivity": 6.41, "refractive_index": 2.24, "principal_refractive_indices": [2.054, 2.327, 2.327], "birefringence": 0.274, "reflectance_below_the_gap": 0.146, "electronic_polarisability_Å3_per_formula_unit": 16.5, "static_permittivity_tensor": [[13.5, 0, 0], [0, 13.5, 0], [0, 0, 7.31]], "electronic_permittivity_tensor": [[5.42, 0, 0], [0, 5.42, 0], [0, 0, 4.22]], "born_charges_e": [{"site": "Rb", "mean": 1.28, "tensor": [[1.01, 0, 0], [0, 1.01, 0], [0, 0, 1.84]]}, {"site": "Tb", "mean": 3.5, "tensor": [[4.34, 0, 0], [0, 4.34, 0], [0, 0, 1.82]]}, {"site": "Se", "mean": -2.39, "tensor": [[-2.67, 0, 0], [0, -2.67, 0], [0, 0, -1.83]]}], "infrared_active_frequencies_cm-1": [72, 113, 125, 176], "permittivity_that_each_adds": [0.0, 0.68, 5.38, 0.35], "other_optical_frequencies_cm-1": [131, 167], "highest_polar_longitudinal_frequency_cm-1": 202}, "ground_state": {"method": "r²SCAN+rVV10", "program": "our DFT code", "energy_above_hull_meV_per_atom": 0, "magnetic_order_without_4f_moments": "none"}, "notes_on_the_results": {"notes": ["Of the 6.41 that the ions add to the mean permittivity, 5.38 comes from the vibration at 125 cm⁻¹ (kinetic energy 58% Se and 38% Tb) and 0.68 from that at 113 cm⁻¹ (78% Rb and 16% Se). The polar vibrations' mean frequency, weighted by what each adds and taken over inverse squares, is 126 cm⁻¹.", "The lowest optical vibration's kinetic energy is 75% Rb and 23% Tb, and the highest one's 54% Tb and 45% Se.", "The structure's symmetry forbids piezoelectricity."]}, "run_times": {"this_property": ["Our DFT code, r²SCAN+rVV10 finite-difference Γ-point phonons with their ground state (4 atoms, 196 k-points): 79 s on 16 vCPUs (AMD EPYC).", "Our DFT code, r²SCAN DFPT permittivity and Born charges with their ground state (4 atoms, 196 k-points, 256-point k-mesh for the field's response in a reduced basis, 672-point k-mesh for the sum of the electric susceptibility): 2.4 min on 4 vCPUs (AMD EPYC).", "Together these used 31 vCPU-minutes."]}}